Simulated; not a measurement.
{"formula": "Y3HfNi8", "space_group": "R3m", "property": "optical response and colour of a metal", "method": {"name": "r²SCAN", "program": "dft", "known_error": "In our tests on 21 metals, its reflectance near 633 nm missed the measured one by 4 percentage points in the median, but by 19 to 28 in copper, TiN and AuAl₂, and in an earlier test by 38 in VN."}, "notes": ["The spectrum is that of independent particles, without local fields or spin–orbit coupling. The free electrons' damping isn't calculated, but taken as 0.1 eV. The transitions between bands are smeared by 0.1 eV, and their lifetimes, which would smooth peaks and dips, are left out.", "A reflectance is a flat surface's at normal incidence, and the colour is that of its mirror reflection in daylight. They and ε are means over polarisations. The film is free-standing and has that mean ε, and the sunlight is AM1.5G. The sphere is far smaller than the wavelength, and a value for a range is a mean over photon energy.", "The lowest plasmon is taken as the first energy at which ε₁ rises through zero with an ε₂ under 2, or under 5 if that zero is sharp. The strongest peak of energy loss can lie far higher. Over 8 eV ε₁ often grazes zero, so the plasmon can be many eV wide, and another zero could have counted. Its energy hasn't been tested against measurement."], "structure": {"cell": {"a": 4.986, "c": 24.463}, "sites": [["Y", "3a", 0, 0, 0], ["Y", "3a", 0, 0, 0.1257], ["Y", "3a", 0, 0, 0.5007], ["Hf", "3a", 0, 0, 0.6247], ["Ni", "3a", 0, 0, 0.3126], ["Ni", "3a", 0, 0, 0.8125], ["Ni", "9b", 0.1656, 0.8344, 0.8985], ["Ni", "9b", 0.1688, 0.8312, 0.3937]], "relaxed_in": "r²SCAN", "starting_structure": "a guess, made by putting other elements into a known structure and scaling its cell"}, "values": {"unscreened_plasma_energy_of_free_electrons_eV": 2.7, "least_unscreened_plasma_energy_over_polarisations_eV": 2.48, "polarisation_of_plasmon_and_onset": "across c", "lowest_plasmon_eV": 13.43, "interband_onset_eV": null, "reflectance_percent": {"450 nm": 57, "550 nm": 63, "633 nm": 69, "650 nm": 69}, "permittivity_at_633_nm": {"ε1": -13, "ε2": 29}, "interband_ε2": {"0.5 eV": 62, "0.75 eV": 85, "1 eV": 46, "1.25 eV": 36, "1.5 eV": 37, "2 eV": 26, "3 eV": 13, "5 eV": 7.4}, "plasmonic_quality_−ε1/ε2_at_633_nm": 0.46, "colour_CIELAB": {"L*": 84, "a*": 2, "b*": 6, "C*": 7}, "sunlight_absorbed_by_an_opaque_piece_percent": 36, "daylight_through_a_10_nm_film_percent": 20, "width_of_hyperbolic_range_eV": 0.0, "absorption_of_a_small_sphere_in_water_um2_per_um3": {"400 to 700 nm": 15, "700 to 1350 nm": 3.7}, "mean_interband_ε2_from_800_to_2500_nm": 53}, "ground_state": {"method": "r²SCAN", "program": "dft", "energy_above_hull_meV_per_atom": 52, "magnetic_order": "none"}, "notes_on_the_results": {"notes": ["The free electrons' plasma energy is 2.70 eV (2.8 across c and 2.5 along c). The plasmon is given for light polarised across c, where the crystal conducts best. That polarisation's ε₁ first rises through zero at 0.43 eV, but with an ε₂ of 70 that is too damped to count as a plasmon. The lowest zero that is sharp, or has little loss, is the plasmon at 13.43 eV.", "For light polarised across c, the ε₂ of the transitions between bands is already over 1 at 0.3 eV, the lowest energy that is looked at, so no onset is given. A clear window, in which it stays under 1 just above the plasmon, is looked for only where the plasmon lies under 5 eV.", "The absorption of a small sphere of it in water has no strong, clear peak between 0.5 and 5 eV, but rises to 73 μm² per μm³ by 5 eV. The sphere's plasmon needs ε₁ near −3.5 and a small ε₂.", "From 1.19 eV to 1.24 eV, ε₁ is negative for one polarisation and positive for another. But to count as hyperbolic it has to be larger in size than ε₂ in both, and no such range is 0.05 eV wide. Within that stretch it comes nearest at 1.21 eV, where ε is 0.98 + 36i across c and −1.2 + 37i along c."]}, "run_times": {"this_property": ["r²SCAN single point with independent-particle optics (12 atoms, 392 k-points, 217 bands, k·p interpolation between the k-points): 7.7 min on 4 vCPUs (Intel Xeon)."]}}